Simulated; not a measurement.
{"formula": "Ga2GeS", "space_group": "I-42d", "property": "Seebeck coefficient against doping and temperature", "of": {"carriers": "holes"}, "method": {"name": "Boltzmann equation at a constant relaxation time, on r²SCAN's bands with spin–orbit coupling", "program": "The DFT code and BoltzTraP2 26.3.1"}, "notes": ["BoltzTraP2 interpolated the bands from 294 k-points that symmetry leaves distinct, and misses further points near the edges by about 2 meV.", "Each mass is that of one parabolic band with as many holes and the same conductivity or Seebeck coefficient.", "The values without an axis are for grains of all orientations side by side.", "While one sign of carrier conducts, the coefficient depends on how the relaxation time changes with energy, and not on its length. The second set of values has scattering in proportion to the density of states, which in doped crystals missed measurements by more, nearly always falling short, and sometimes had the wrong sign.", "Doping only moves the Fermi level in the static crystal's bands, which is crude at 10²¹ per cm³. Phonon drag and polarons are left out, and whether the crystal can be so doped or so heated isn't calculated.", "The remaining notes are on the crystal's structure and ground state.", "The gap in r²SCAN is typically 20 to 30% too narrow, by our tests."], "caution": "Some of these results are doubtful; see the notes after them.", "values": {"net_doping_per_cm3": [1e+18, 1e+19, 1e+20, 1e+21], "seebeck_coefficient_microvolt_per_K": {"300 K": [582, 389, 224, 90], "600 K": [717, 520, 326, 148], "900 K": [760, 572, 375, 186]}, "seebeck_coefficient_with_scattering_by_density_of_states_microvolt_per_K": {"300 K": [442, 250, 102, 57], "600 K": [600, 404, 221, 95], "900 K": [26, 476, 294, 133]}, "seebeck_coefficient_by_axis_microvolt_per_K": {"a": {"300 K": [590, 397, 228, 88], "600 K": [717, 519, 325, 145], "900 K": [758, 570, 373, 183]}, "c": {"300 K": [569, 377, 218, 93], "600 K": [718, 520, 327, 154], "900 K": [764, 577, 380, 192]}}, "conductivity_over_relaxation_time_1e18_per_ohm_m_s": {"300 K": [0.036, 0.36, 3.4, 32], "600 K": [0.032, 0.32, 3.1, 29], "900 K": [0.029, 0.29, 2.8, 27]}, "conductivity_over_relaxation_time_by_axis_1e18_per_ohm_m_s": {"a": {"300 K": [0.034, 0.34, 3.3, 31], "600 K": [0.031, 0.31, 3.1, 29], "900 K": [0.028, 0.28, 2.8, 26]}, "c": {"300 K": [0.04, 0.39, 3.5, 32], "600 K": [0.033, 0.33, 3.3, 31], "900 K": [0.03, 0.3, 3.0, 29]}}, "undoped_seebeck_coefficient_microvolt_per_K": {"900 K": -491}, "undoped_seebeck_coefficient_with_scattering_by_density_of_states_microvolt_per_K": {"900 K": -587}, "undoped_seebeck_coefficient_by_axis_microvolt_per_K": {"a": {"900 K": -488}, "c": {"900 K": -495}}, "undoped_conductivity_over_relaxation_time_1e18_per_ohm_m_s": {"900 K": 0.0068}, "undoped_conductivity_over_relaxation_time_by_axis_1e18_per_ohm_m_s": {"a": {"900 K": 0.0066}, "c": {"900 K": 0.0073}}, "undoped_carriers_of_each_sign_per_cm3": {"900 K": 2.9e+16}, "fermi_level_below_the_valence_band_top_eV": {"300 K": [-0.09, -0.03, 0.04, 0.15], "600 K": [-0.27, -0.15, -0.03, 0.13], "900 K": [-0.48, -0.3, -0.12, 0.09]}, "conductivity_mass_in_electron_masses": {"300 K": [0.78, 0.79, 0.83, 0.89], "600 K": [0.89, 0.89, 0.9, 0.96], "900 K": [0.98, 0.98, 0.99, 1.1]}, "seebeck_mass_in_electron_masses": {"300 K": [2.0, 2.1, 2.5, 3.2], "600 K": [2.8, 2.8, 2.9, 3.0], "900 K": [2.9, 2.9, 2.9, 2.8]}, "highest_power_factor_over_relaxation_time_1e10_W_per_m_K2_s": {"300 K": 28, "600 K": 65, "900 K": 93}, "doping_at_that_power_factor_per_cm3": {"300 K": 6e+20, "600 K": 9e+20, "900 K": 1e+21}, "seebeck_coefficient_at_that_power_factor_microvolt_per_K": {"300 K": 124, "600 K": 154, "900 K": 186}, "gap_of_these_bands_eV": 1.16}, "structure": {"cell": {"a": 5.582, "c": 11.331}, "sites": [["Ga", "8d", 0.2438, 0.25, 0.125], ["Ge", "4a", 0, 0, 0], ["S", "4b", 0, 0, 0.5]], "relaxed_in": "r²SCAN", "starting_structure": "a calculated one from the Alexandria database"}, "ground_state": {"method": "r²SCAN", "program": "dft", "energy_above_hull_meV_per_atom": 11, "magnetic_order": "none"}, "notes_on_the_results": {"notes": ["The undoped crystal's own electrons and holes change the coefficient by 10 μV/K or more up to 10¹⁸ per cm³ at 900 K, and the second set's often at heavier doping and lower temperature too. Those values hang on the gap, and on giving electrons and holes the same relaxation time. r²SCAN usually makes a gap too narrow. HSE06 gives these bands a gap of 1.54 eV.", "The bands have a gap of 1.16 eV, against a gap of 1.18 eV without spin–orbit coupling.", "Within 0.3 eV of their top, the valence bands have maxima at Γ (one valley), at Γ (one valley, 0.08 eV lower), at a point near k = (0.28, 0.28, 0) (4 valleys, 0.08 eV lower) and at Γ (one valley, 0.20 eV lower). Here k is in the reciprocal axes of the conventional cell. Valleys with a barrier of under 15 meV between them count as one.", "The undoped values hang on the gap, and the coefficient above all on the assumption that electrons and holes have the same relaxation time. At 900 K they hold only for a perfect crystal, since a real one's defects can outnumber so few carriers. At 300 and 600 K the gap is too wide for the sums to give them.", "The highest power factor is sought among the dopings of 10¹⁷ to 10²¹ per cm³ that give the coefficient the carriers' own sign, and leave the Fermi level within 0.5 eV of the gap. At 900 K it is still rising at one of those limits."], "on_the_method": {"known_error": "In our only tests with gaps over 1 eV in r²SCAN, on three oxides and TiCoSb, whose gaps reach 2.2 eV, it fell short of all 14 measured coefficients, typically by a third."}}, "run_times": {"this_property": ["r²SCAN+SOC single point with band energies, 4 runs (8 atoms, 75 k-points): from 12 s (bands at 30 k-points) to 51 s (bands at 166 k-points) on 16 vCPUs (AMD EPYC), summing to 1.8 min.", "BoltzTraP2, band interpolation and Boltzmann transport (8 atoms, 14 bands, 294 irreducible k-points): 14 s on 4 vCPUs (AMD EPYC).", "BoltzTraP2, band interpolation and search for valleys (8 atoms, 14 bands, 294 irreducible k-points): 12 s on 4 vCPUs (AMD EPYC).", "Together these used 30 vCPU-minutes."]}}